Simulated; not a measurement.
{"formula": "Cs3Sb2I9", "space_group": "P-3m1", "property": "lattice thermal conductivity", "of": {"temperature_K": 300}, "method": {"name": "harmonic phonons by finite displacements in r²SCAN+rVV10", "program": "Our DFT code for the forces and phonopy 4.13 for the interpolation, with our own scripts for the force constants and sums", "known_error": "In our tests of r²SCAN, 11 of 136 crystals with a measured structure had an imaginary mode, and in 7 crystals whose lowest mode was at 20i to 73i cm⁻¹, VASP's lay within 9 cm⁻¹ of it."}, "notes": ["The values leave out spin–orbit coupling.", "The remaining notes are on the crystal's structure and ground state.", "The gap of a halide in r²SCAN+rVV10 is typically 25 to 35% too narrow, by our tests.", "With spin–orbit coupling a gap in r²SCAN+rVV10 is usually too narrow, so it needn't be nearer the real one than the gap without."], "caution": "Some of these results are doubtful; see the notes after them.", "structure": {"cell": {"a": 8.39, "c": 10.364}, "sites": [["Cs", "1a", 0, 0, 0], ["Cs", "2d", "1/3", "2/3", 0.3294], ["Sb", "2d", "1/3", "2/3", 0.8105], ["I", "3e", 0.5, 0, 0], ["I", "6i", 0.1656, 0.8344, 0.6614]], "relaxed_in": "r²SCAN+rVV10", "starting_structure": "a measured one from the Crystallography Open Database"}, "values": {"conductivity_W_per_m_K": null}, "ground_state": {"method": "r²SCAN+rVV10", "program": "our DFT code", "energy_above_hull_meV_per_atom": 0, "magnetic_order": "none"}, "notes_on_the_results": {"notes": ["No conductivity was calculated, since the Boltzmann equation needs every phonon to be real.", "There are imaginary modes at 2 of the 4 wavevectors that were calculated. The lowest calculated mode is 9i cm⁻¹ at A. It has 99% of its kinetic energy on I. I moves furthest. So the crystal would probably distort at 0 K, unless zero-point motion prevents it. Heat can make such a structure stable, which harmonic phonons can't show."]}, "run_times": {"this_property": ["Our DFT code, r²SCAN+rVV10 single point (14 atoms, 4×4×4 k-mesh): 28 s on 4 vCPUs (AMD EPYC).", "Our DFT code, r²SCAN+rVV10 single point, 47 runs: from 18 s (14 atoms, 4×4×4 k-mesh) to 52 s (28 atoms, 32 k-points) on 16 vCPUs (AMD EPYC), summing to 30 min.", "Our DFT code, r²SCAN DFPT permittivity and Born charges with their ground state (14 atoms, 36 k-points, further k-points of its own for the field's response): 6.6 min on 16 vCPUs (Intel Xeon).", "phonopy, phonon spectrum and thermal properties from given force constants (14 atoms): 2 s on 4 vCPUs (AMD EPYC).", "phonopy, phonon density of states from given force constants (14 atoms): 2 s on 4 vCPUs (AMD EPYC).", "Together these used 9.7 vCPU-hours."]}}